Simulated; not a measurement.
{"film": "amorphous In–Ga oxide (In:Ga = 3:1)", "defect": "an oxygen vacancy", "series": "Oxygen vacancies in amorphous In–Ga oxide (In:Ga = 3:1), from site to site", "method": "Plane-wave PAW DFT in our DFT code, at the one k-point (¼, ¼, ¼) and at the film's own fixed lattice. r²SCAN found the structures, with the middle of a smooth cutoff at 330 eV in the searches and then at 540 eV. HSE06, DD-PBE0 and HISS are single points at those structures, at 510 eV. DD-PBE0 has 1/ε∞ = 0.255 of exact exchange, by the film's calculated ε∞, and HISS is a double range-separated hybrid. An even number of electrons was relaxed without spin, and then tested for a lower magnetic state in r²SCAN, but in the hybrids only at saddles with a narrow gap. \"HSE06, relaxed\" is no single point, but has each structure converged again in HSE06. At each charge DFT relaxed starting structures about the site, and for a full shell that stayed there a learned potential proposed more. The lowest form at the site was taken, which needn't be the lowest in the cell. Where hops were searched, it then settled, step by step, into any lower minimum that it reaches with its electrons kept, either over less than 0.2 eV or, if that minimum is no hop away, by a way no higher than its lowest hop. Values are for the settled form unless they say otherwise. A vacancy lies at that O site of the perfect film which is left over when all O are matched to those by the least movement, so it can move while trapped electrons stay on some of the same metals. An ionised one often settles at another site, and its main level then includes that move. Annealing, which wasn't done, would let an ionised one find lower sites and the glass close up further about it, and so raise its levels. A formation energy has the Fermi level at the conduction edge, counts O from ½O₂ and H from ½H₂ at rest, and has Kumagai and Oba's correction for a charge's images. A level (q/q′) is the Fermi level at which those charges tie. Levels are counted from the same method's conduction edge in the perfect cell, with its atoms at rest, so a negative one is in the gap and a positive one in the band. That edge is at Γ, from a 2×2×2 mesh. Electrons that spread over more than a quarter of the atoms are the band's, and give no value. Atoms' shares and charges, lengths and harmonic wavenumbers are r²SCAN's. A free energy adds the ideal gas and three modes for each atom that comes or goes, and no other change in the film's vibrations or edges. To see whether the glass itself had relaxed, each full shell's form was undone, with any missing O put back in the best of up to 25 holes. A form one hop away wasn't, and may include such a gain. It's the end of one of the lowest few hops, and others may end lower. In, Ga and Zn count as bonded to O within 2.65, 2.35 and 2.5 Å, and to H within 2.45, 2.2 and 2.25. A bond to O is broken or made if it passes that by 0.15 Å on both sides. Coordinates are in Å from the O, the vacant site, the H or the middle of two H.", "film's_making": "The film is modelled by 8 cubic, periodic and stoichiometric cells of 180 atoms, with no surface and no hydrogen of their own. A learned potential cooled each from a melt, at 10 K/ps from 1,900 to 700 K, at no pressure. r²SCAN relaxed the cells to zero pressure, though a cube keeps a shear stress of about 1 GPa, and aged them: it put a vacancy (neutral, and +2) or a proton at each O, or a hydride beside each metal atom, relaxed, undid that and relaxed again, and kept any form that was over 0.04 eV lower with no O–O or metal–metal bond. A wider search can still find lower ones. A sputtered or ALD film isn't made so, and its structure may differ.", "known_errors": "At 34 sites r²SCAN's search was repeated with twice the effort and another seed. Of their 60 forms, 49 kept their energy within 0.05 eV. Seven came out lower, by up to 0.4 eV (about 30% of r²SCAN's gap), and four higher, by up to 0.75. Forms in five compositions were relaxed again in cells eight times as large, in r²SCAN at the lower cutoff and with no new search. Some bare vacancies then gave their electrons to the band, and fell by 0.4 to 1.5 eV (30% of r²SCAN's gap or more), so the small cell can hold forms that a film wouldn't. They were all three neutral ones whose filled level lay within 0.3 eV of the conduction edge, three of 13 from there to 0.7, and seven of nine at +1 within 0.6, but none of 13 deeper forms. With electrons kept at the defect, 39 levels moved by 0.05 eV (root mean square; 4% of that gap), and 81 formation energies by 0.06, but 20 others, in which more than five atoms move over 0.5 Å, by 0.18 (15%). At the same structures, 16 r²SCAN levels differed in VASP by 0.04 eV, and 40 formation energies by 0.07 (root mean squares; 3 and 5% of the gap). From each method's conduction edge, 29 levels lay on average 0.57 eV higher in r²SCAN than in the RPA with G₀W₀'s edge, and 0.40 higher in HSE06 (19 and 14% of G₀W₀'s gap). DD-PBE0's and HISS's differed from the RPA's by 2 and 5% of it (root mean squares), though their gaps are 17% wider. Where the ionised vacancy barely stays at its site, how far it settles depends on the search. ", "lab_check": "We found no measured thermodynamic level or formation energy of this defect in an amorphous film, so those and their trends with composition are unchecked. In crystalline ZnO, each method makes the vacancy deep, with no stable +1 charge, as is observed. Its filled level's depth there was 32% (1.0 eV) less than its absorption peak's energy in HSE06, which misses our bar of 0.8 eV, and 9 to 11% less in DD-PBE0 and HISS. With no bar set, 53 neutral vacancies' filled levels in amorphous InGaZnO₄ were compared with the mean optical depths of states in two sorts of transistor, which were put down to vacancies only by comparison with DFT. On average HSE06's were 17 and 31% too shallow, DD-PBE0's 36 and 13% too deep, and HISS's within 15%. HSE06's gap of amorphous InGaZnO₄ is 21% under measured ones, and DD-PBE0's and HISS's are 8 to 9% over.", "cell": {"atoms": "In54 Ga18 O108", "side_Å": 13.21, "film's_density_g/cm³": 6.51}, "site": "cell 5, site 174 (In2Ga2), an O that was chosen at random, apart from its cell's others", "that_O_in_the_perfect_film": {"its_metals_(and_how_many_O_each_has)": "Ga at 1.83 Å (4 O), Ga at 1.99 Å (5 O), In at 2.29 Å (6 O), In at 2.37 Å (7 O)", "Bader_charge_e": -1.33, "electron's_potential_energy_over_the_mean_at_O_eV": -0.15, "atoms_within_3.5_Å_xyz": "O 0.00 0.00 0.00; Ga -1.17 1.17 -0.78; Ga 1.24 0.59 1.44; In -0.77 -1.94 0.94; In 1.62 -1.15 -1.29; O 2.59 0.34 0.18; O 0.56 -0.95 2.41; O -2.57 0.03 -1.29; O 0.01 1.65 2.39; O 0.74 -2.81 -0.19; O -0.41 2.00 -2.20; O 0.09 -1.41 -2.74; O -2.35 -0.92 1.82; O -2.07 2.48 0.23; O -1.93 -2.82 -0.68"}, "cell's_gap_eV": {"r²SCAN": 1.24, "HSE06": 2.21, "DD-PBE0": 2.95, "HISS": 3.14, "HSE06, relaxed": 2.24}, "calculated_static_permittivity_in_the_correction": 15.0, "charges": [{"charge": "+2", "starting_structures": "29, of which 3 went to another place or bonding", "film's_change": {"furthest_move": "O by 1.40 Å", "move_over_0.5_Å": "2 O", "bonds_broken": "3 In–O", "bonds_made": "1 In–O and 1 Ga–O"}, "atoms_within_3.5_Å_xyz": "O -0.20 1.56 1.02; Ga -1.22 1.49 -0.57; Ga 1.33 0.67 1.48; O 2.44 0.22 0.10; O 0.50 -0.73 2.42; In 1.78 -1.26 -1.41; O -2.40 0.10 -1.12; In -0.72 -2.26 1.24; O 0.71 -2.66 -0.23; O -0.40 1.99 -2.10; O 0.13 -1.32 -2.74; O -2.29 -1.04 1.88; O -1.92 -2.81 -0.59", "formation_energy_eV": {"r²SCAN": 2.7, "HSE06": 2.75, "DD-PBE0": 3.42, "HISS": 3.87, "HSE06, relaxed": 2.79}, "of_which_the_images'_correction_in_r²SCAN_eV": 0.29, "a_lower_form_one_hop_away": {"hop": "the vacancy moves", "barrier_in_r²SCAN_eV": 0.39, "formation_energy_eV": {"r²SCAN": 1.84, "HSE06": 1.85, "DD-PBE0": 2.51, "HISS": 2.84}}}, {"charge": "+1", "starting_structures": "4, of which 2 gave electrons to the conduction band", "trapped_electrons": {"of_the_highest_filled_level": "Ga with 3 O has 34% (and gains 0.51 e), Ga with 4 O has 4% (and gains 0.09 e)", "closest_of_those_metals": "Ga–Ga at 3.39 Å, against 3.33 in the perfect film"}, "film's_change": {"furthest_move": "O by 0.52 Å", "move_over_0.5_Å": "1 O", "bonds_broken": "1 In–O", "bonds_made": "1 In–O"}, "trapped_electrons'_Kohn–Sham_level_eV": {"r²SCAN": -0.28, "HSE06": -0.67, "DD-PBE0": -1.35, "HISS": -1.19, "HSE06, relaxed": -0.73}, "formation_energy_eV": {"r²SCAN": 3.97, "HSE06": 4.0, "DD-PBE0": 4.35, "HISS": 4.8, "HSE06, relaxed": 4.02}, "of_which_the_images'_correction_in_r²SCAN_eV": 0.09}, {"charge": "0", "starting_structures": "35, of which 9 gave electrons to the conduction band", "trapped_electrons": {"of_the_highest_filled_level": "Ga with 3 O has 22% (and gains 0.69 e), Ga with 3 O has 16% (and gains 0.53 e)", "closest_of_those_metals": "Ga–Ga at 2.56 Å, against 3.33 in the perfect film"}, "film's_change": {"furthest_move": "Ga by 0.54 Å", "move_over_0.5_Å": "1 Ga", "bonds_broken": "1 In–O and 1 Ga–O", "bonds_made": "1 In–O"}, "atoms_within_3.5_Å_xyz": "Ga 0.81 0.64 1.09; Ga -0.99 1.18 -0.63; O 2.40 0.31 0.14; O 0.48 -0.86 2.25; In 1.73 -1.22 -1.39; In -0.75 -2.28 1.16; O -2.47 0.06 -1.23; O 0.71 -2.73 -0.28; O 0.04 1.72 2.43; O -0.43 1.96 -2.20; O 0.10 -1.35 -2.74; O -2.31 -1.01 1.80; O -2.06 2.54 0.24", "trapped_electrons'_Kohn–Sham_level_eV": {"r²SCAN": -0.78, "HSE06": -1.37, "DD-PBE0": -2.08, "HISS": -1.98, "HSE06, relaxed": -1.51}, "formation_energy_eV": {"r²SCAN": 4.19, "HSE06": 4.01, "DD-PBE0": 4.03, "HISS": 4.45, "HSE06, relaxed": 4.0}}], "level_(+2/0)_from_the_conduction_edge_eV": {"r²SCAN": 0.74, "HSE06": 0.63, "DD-PBE0": 0.3, "HISS": 0.29, "HSE06, relaxed": 0.6}, "that_level_with_the_lower_forms_one_hop_away_eV": {"r²SCAN": 1.18, "HSE06": 1.08, "DD-PBE0": 0.76, "HISS": 0.81}, "stable_charge_at_the_conduction_edge,_before_any_hop": {"r²SCAN": "+2", "HSE06": "+2", "DD-PBE0": "+2", "HISS": "+2", "HSE06, relaxed": "+2"}, "those_methods_agree_on_it": true, "levels_with_every_charge_at_the_chosen_site_eV": {"(+2/+1)": {"r²SCAN": 1.27, "HSE06": 1.24, "DD-PBE0": 0.92, "HISS": 0.93, "HSE06, relaxed": 1.23}, "(+1/0)": {"r²SCAN": 0.22, "HSE06": 0.02, "DD-PBE0": -0.31, "HISS": -0.35, "HSE06, relaxed": -0.02}}, "correlation_energy_U_there,_the_second_electron's_level_less_the_first's_eV": {"r²SCAN": -1.05, "HSE06": -1.23, "DD-PBE0": -1.23, "HISS": -1.28, "HSE06, relaxed": -1.25}, "notes": ["At charge +1, in r²SCAN, the highest filled level lies over the conduction edge or within 0.6 eV of it, so in a larger cell the band may take its electrons.", "At charge 0, r²SCAN's search found a way under 0.2 eV high on which it gives electrons to the conduction band."], "note_on_the_runs": "A run of rough relaxations has up to four, with the time of all and the steps of the longest.", "run_times": ["rough r²SCAN relaxations of a search, in our DFT code, 23 runs (179 to 180 atoms): 80 to 533 s each on 8 vCPUs (AMD EPYC).", "relaxations with a learned potential, and not DFT, 2 runs (179 atoms): 6 to 9 s each on one shared H100.", "r²SCAN relaxation and single point, in our DFT code, 3 runs (179 atoms): 221 to 354 s each on 8 vCPUs (AMD EPYC).", "single points in HSE06, DD-PBE0, HISS, with the search for lower states, in our DFT code, 4 runs (179 to 180 atoms): 43 to 96 s each on one H200.", "HSE06 relaxation and single point, in our DFT code, 4 runs (179 to 180 atoms): 21 to 36 s each on one H200.", "rough r²SCAN relaxations of a search, in our DFT code (179 atoms): 401 s on 4 vCPUs (Intel Xeon).", "the molecule O₂ in each method, in our DFT code (2 atoms): 43 s on one H200.", "r²SCAN force constants by finite differences, in our DFT code (180 atoms): 279 s on 8 vCPUs (AMD EPYC).", "r²SCAN relaxation and single point, in our DFT code (180 atoms): 12 s on one H200.", "single points in r²SCAN, HSE06, DD-PBE0, HISS, with the search for lower states, in our DFT code (180 atoms): 145 s on one H200.", "single points in HSE06, with the search for lower states, in our DFT code (180 atoms): 40 s on one H200."]}